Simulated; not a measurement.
{"formula": "CuCrP2S6", "space_group": "P2_1/c", "property": "effective masses", "method": {"name": "r²SCAN+rVV10 without spin–orbit coupling or phonons, as the bare bands' conductivity masses, averaged over each edge's carriers at 300 K", "program": "The DFT code and BoltzTraP2 26.3.1", "known_error": "We have no test on magnets or on bands as narrow as its electrons', whose masses depend strongly on the functional, and whose real carriers often hop as small polarons."}, "notes": ["The layers lie in the ab plane.", "A carrier's mass is the harmonic mean over directions.", "The distance to the next band is the least at one k-point, among the states within 0.1 eV of the edge.", "The moments are held in their order, which a real crystal may have lost at 300 K. Another order, even of nearly the same energy, can halve or double a heavy mass.", "Values are capped at 50 mₑ. A heavier mass is only rough, and the interpolation's noise can make it far too light.", "Coordinates of k are in the reciprocal axes of the conventional cell.", "The remaining notes are on the crystal's structure and ground state.", "A measured crystal that otherwise matches it is reported with a distortion to a lower symmetry, which the calculated one lacks.", "Without a U, the gap in r²SCAN+rVV10 of a compound with moments on an open d shell can be several times too narrow.", "r²SCAN+rVV10 can choose the wrong magnetic order, or give one to a crystal that really has none."], "caution": "The crystal's structure or ground state is in some doubt; see the notes after the results.", "structure": {"cell": {"a": 5.935, "b": 10.295, "c": 13.448, "beta": 106.64}, "sites": [["Cu", "4e", 0.1789, 0.2481, 0.1393], ["Cr", "4e", 0.2514, 0.5851, 0.7492], ["P", "4e", 0.2057, 0.5858, 0.1677], ["P", "4e", 0.3115, 0.5786, 0.3359], ["S", "4e", 0.0034, 0.5604, 0.3777], ["S", "4e", 0.0225, 0.5711, 0.8745], ["S", "4e", 0.0228, 0.7477, 0.6298], ["S", "4e", 0.4667, 0.7419, 0.8802], ["S", "4e", 0.4856, 0.5807, 0.6267], ["S", "4e", 0.4903, 0.0719, 0.3695]], "relaxed_in": "r²SCAN+rVV10", "starting_structure": "a measured one from the Crystallography Open Database"}, "values": {"electron_mass_mₑ": 7.9, "electron_masses_by_direction_mₑ": {"along b": 4.1, "at 3° from a": 8.2, "at 3° from the normal to the ab plane": "over 50"}, "electron_mass_within_layers_mₑ": 5.5, "electron_density_of_states_mass_mₑ": 5.9, "effective_density_of_conduction_states_at_300_K_per_cm3": 3.6e+20, "conduction_bottom_at": "zone-boundary point k = (0.5, 0, −0.5)", "distance_to_the_next_conduction_band_of_its_spin_eV": 0.0, "hole_mass_mₑ": 2.2, "hole_masses_by_direction_mₑ": {"along b": 1.2, "along a": 2.0, "normal to the ab plane": 32}, "hole_mass_within_layers_mₑ": 1.5, "hole_density_of_states_mass_mₑ": 3.7, "effective_density_of_valence_states_at_300_K_per_cm3": 1.8e+20, "valence_top_at": "near k = (0.32, 0, 0.2)", "distance_to_the_next_valence_band_of_its_spin_eV": 0.04}, "ground_state": {"method": "r²SCAN+rVV10", "program": "dft", "energy_above_hull_meV_per_atom": 0, "magnetic_order": "antiferromagnetic", "kind_of_order_is_decided_in_this_method": false}, "notes_on_the_results": {"notes": ["Electrons, whose edge lies at the zone-boundary point k = (0.5, 0, −0.5): 4.10 mₑ along b, 8.22 at 3° from a and 72 at 3° from the normal to the ab plane, with a harmonic mean of 7.91. Within the layers the mass runs from 4.10 mₑ along b to 8.25 along a, with a harmonic mean of 5.48. Their density-of-states mass, with all bands and valleys, is 5.89 mₑ. At the edge's own wavevector, the next band of its spin lies 0.15 eV higher. Among the states within 0.1 eV of the edge, that vertical distance falls to zero.", "The remaining notes are on the crystal's structure and ground state.", "The crystal's relaxation began in space group Pc with 40 atoms in the primitive cell, and ended within 0.03 Å of the higher symmetry of space group P2_1/c.", "The magnetic order is undecided, since the lowest states are too close to rank with confidence.", "The gap depends on the order: in r²SCAN+rVV10 and on the same k-points, another state, with a net moment of 3.0 μB per formula unit, has a gap that is 0.08 eV narrower."]}, "run_times": {"this_property": ["r²SCAN+rVV10 single point with band energies, 9 runs (40 atoms, 48 k-points, spin-polarised): from 48 s (bands at 9 k-points) to 7.7 min (bands at 160 k-points) on 16 vCPUs, summing to 31 min.", "BoltzTraP2, band interpolation and Boltzmann transport (40 atoms, 26 bands, 441 irreducible k-points): 14 s on 4 vCPUs (Intel Xeon).", "Together these used 8.3 vCPU-hours."]}}